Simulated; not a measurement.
{"formula": "Ti3V2N4", "space_group": "C2/m", "property": "band gap", "method": {"name": "HSE06, without phonons or spin–orbit coupling", "program": "dft", "known_error": "In our tests HSE06 closed several narrow gaps, of up to 0.3 eV, and an optical one of 0.75 eV. A zero can also be false where the real crystal has a lower symmetry."}, "notes": ["The calculation keeps the crystal's symmetry, so it could miss a gap that needs orbitals or charges to order, or atoms to pair."], "values": {"band_gap_eV": 0.0}, "structure": {"cell": {"a": 9.771, "b": 2.947, "c": 7.384, "beta": 122.43}, "sites": [["Ti", "2a", 0, 0, 0], ["Ti", "4i", 0.1809, 0, 0.7817], ["V", "4i", 0.379, 0, 0.6064], ["N", "4i", 0.2085, 0, 0.2993], ["N", "4i", 0.3999, 0, 0.098]], "relaxed_in": "r²SCAN", "starting_structure": "a calculated one from the Alexandria database"}, "ground_state": {"method": "r²SCAN", "program": "dft", "energy_above_hull_meV_per_atom": 38, "band_gap_eV": 0.0, "magnetic_order": "none"}, "notes_on_the_results": {"notes": ["The valence and conduction bands overlap, by at least 0.34 eV."]}, "run_times": {"this_property": ["HSE06 single point with band energies (9 atoms, 192 k-points, bands at 12 k-points): 18 s on 16 vCPUs (Intel Xeon).", "HSE06 single point (9 atoms, 192 k-points): 25 s on 16 vCPUs (Intel Xeon).", "Together these used 11 vCPU-minutes."]}}